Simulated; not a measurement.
{"formula": "HfI3", "space_group": "P6_3/mcm", "property": "electron–phonon coupling and superconductivity", "method": {"name": "An attempt at harmonic phonons and their coupling to the electrons by linear response in r²SCAN, without spin–orbit coupling", "program": "dft", "known_error": "In our tests, several metals that have been made had an imaginary phonon in PBEsol, and of the 48 that didn't, three had one in r²SCAN."}, "notes": ["The second relaxation and the linear response have no dispersion forces."], "structure": {"cell": {"a": 7.306, "c": 6.419}, "sites": [["Hf", "2b", 0, 0, 0], ["I", "6g", 0.328, 0, 0.25]], "relaxed_in": "r²SCAN+rVV10", "starting_structure": "a calculated one from the Materials Project"}, "values": {"electron_phonon_coupling_lambda": null, "superconducting_temperature_K": null}, "ground_state": {"method": "r²SCAN+rVV10", "program": "dft", "energy_above_hull_meV_per_atom": 0, "magnetic_order": "none"}, "notes_on_the_results": {"notes": ["No value is given. In r²SCAN it has an imaginary harmonic phonon, of 11.3i meV at q = (0.5, 0, 0) in the reciprocal axes of the cell that is given. The crystal may distort, or be held by its atoms' own motion, or the functional may be wrong. In that phonon, Hf has 88% of the atoms' mean square displacement and I 12%. That displacement is 88% along c and 12% in the plane of a and b. Of the mean square motion between Hf and its nearest neighbours (I), 14% is along the bonds and the rest across them. For the linear response, the crystal was first relaxed again in r²SCAN, where its volume is 8.6% larger and its cell's proportions change by 3%."]}, "run_times": {"this_property": ["r²SCAN single point (8 atoms, 4×4×4 k-mesh): 12 s on 4 vCPUs (Intel Xeon).", "r²SCAN relaxation (8 atoms, 150 k-points, 5 steps): 31 s on 4 vCPUs (Intel Xeon).", "r²SCAN relaxation (8 atoms, 392 k-points, 3 steps): 6 s on 16 vCPUs (AMD EPYC).", "r²SCAN DFPT electron–phonon coupling with its ground state, Boltzmann resistivity and Eliashberg equations, stopped early after an imaginary phonon (8 atoms, 6×6×6 k-mesh, 2×2×2 q-mesh): 2.7 min on 60 vCPUs (Intel Xeon).", "Together these used 2.8 vCPU-hours."]}}